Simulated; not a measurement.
{"formula": "TlPbI2Cl", "space_group": "Cmcm", "property": "electric field gradients and quadrupole couplings", "method": {"name": "r²SCAN+rVV10", "program": "dft", "known_error": "In our tests on 74 crystals, 83 quadrupole couplings of various elements lay typically 10% from the measured ones, and within 25% four times in five, though small ones can be far off."}, "notes": ["The gradients are for atoms at rest. Vzz is the tensor's principal value of largest size. A coupling is the size of eQVzz/h, for the isotope's tabulated quadrupole moment Q (Stone, IAEA, INDC(NDS)-0833, 2021).", "Spin–orbit coupling is left out, which can move the gradients at and beside Tl, Pb and I. In our tests it moved some heavy elements' by next to nothing, and Bi's in Bi₂Se₃ by over half.", "We haven't compared a gradient at Tl and Pb with measurement, so the known error doesn't cover it.", "The remaining notes are on the crystal's structure and ground state.", "Without spin–orbit coupling, the gap in r²SCAN+rVV10 of a halide of Tl or Pb is typically about 10% too narrow.", "With spin–orbit coupling a gap in r²SCAN+rVV10 is usually too narrow, so it needn't be nearer the real one than the gap without."], "structure": {"cell": {"a": 4.591, "b": 14.949, "c": 10.789}, "sites": [["Tl", "4c", 0, 0.2779, 0.25], ["Pb", "4a", 0, 0, 0], ["I", "8f", 0, 0.3561, 0.5609], ["Cl", "4c", 0, 0.9268, 0.25]], "relaxed_in": "r²SCAN+rVV10", "starting_structure": "a calculated one from the Alexandria database"}, "values": {"sites": {"Tl": {"Vzz_1e21_V_per_m2": -4.24, "asymmetry": 0.24}, "Pb": {"Vzz_1e21_V_per_m2": 15.2, "asymmetry": 0.11}, "I": {"Vzz_1e21_V_per_m2": -17.8, "asymmetry": 0.02, "isotope": "127I", "quadrupole_coupling_size_MHz": 296, "highest_NQR_line_MHz": 88.7}, "Cl": {"Vzz_1e21_V_per_m2": 5.39, "asymmetry": 0.5, "Vzz_axis": "along c", "isotope": "35Cl", "quadrupole_coupling_size_MHz": 10.6, "highest_NQR_line_MHz": 5.53}}}, "ground_state": {"method": "r²SCAN+rVV10", "program": "dft", "energy_above_hull_meV_per_atom": 16, "magnetic_order": "none"}, "notes_on_the_results": {"notes": ["By Löwdin's projections, Cl's p orbital along the axis of Vzz holds 1.75 electrons, and the two across it 1.86 each on average. These counts move charge from anions to cations, so they compare only between sites with like neighbours, and to about 0.03 electron. In our tests an imbalance of under 0.2 electron followed the gradient poorly."]}, "run_times": {"this_property": ["r²SCAN+rVV10 single point with electric field gradients (10 atoms, 120 k-points): 30 s on 4 vCPUs (Intel Xeon).", "r²SCAN+rVV10 single point (10 atoms, 120 k-points): 37 s on 4 vCPUs (Intel Xeon).", "Together these used 4.5 vCPU-minutes."]}}